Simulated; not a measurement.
{"formula": "MgVP2O7", "space_group": "P-1", "property": "magnetic ground state among collinear orders", "method": {"name": "r²SCAN+U (U = 1 eV on V)", "program": "dft", "known_error": "On oxides and halides with a U in our tests, it told rightly whether a magnet has a net moment or is an antiferromagnet in 158 of 184, missed measured ordered moments by 0.3 μB on average, and gave an order to 10 of 11 that really have none. Its competing phases and elements may have used any of our builds. Put on one zero, their energies agreed within 0.13 meV per atom in nine of ten, but about one magnetic run in fifty ended in another state."}, "notes": ["The moments are spins alone, and a site's is that within a sphere whose radius is about 0.4 of its atom's shortest bond.", "In our tests on oxides, the gap in r²SCAN with a U missed measured ones by 0.5 eV on average, and was about as often too wide as too narrow."], "caution": "Some of these results are doubtful; see the notes after them.", "structure": {"cell": {"a": 5.315, "b": 6.507, "c": 7.395, "alpha": 80.3, "beta": 84.06, "gamma": 72.8}, "sites": [["Mg", "2i", 0.1858, 0.3473, 0.3465], ["V", "2i", 0.1888, 0.8404, 0.8396], ["P", "2i", 0.28, 0.3152, 0.9084], ["P", "2i", 0.2808, 0.8129, 0.4033], ["O", "2i", 0.1176, 0.652, 0.427], ["O", "2i", 0.1222, 0.5408, 0.8247], ["O", "2i", 0.1219, 0.151, 0.929], ["O", "2i", 0.1287, 0.0472, 0.3371], ["O", "2i", 0.409, 0.3122, 0.0835], ["O", "2i", 0.4341, 0.7919, 0.5721], ["O", "2i", 0.4852, 0.7536, 0.237]], "relaxed_in": "r²SCAN+U (U = 1 eV on V)", "starting_structure": "a calculated one from the Alexandria database"}, "values": {"magnetic_order": "antiferromagnetic", "kind_of_order_is_decided_in_this_method": true, "net_moment_μB_per_formula_unit": 0.0, "site_moments_μB": {"V": [2.27, -2.27]}, "list_of_orders": [{"order": "the ground state's order (spins opposed in all of the V–V pairs at 3.49 Å, all at 5.06 Å and all at 5.45 Å)", "energy_meV_per_magnetic_atom": -1.6}, {"order": "spins opposed in all of the V–V pairs at 3.49 Å, all at 5.06 Å and none at 5.45 Å", "energy_meV_per_magnetic_atom": -1.5}, {"order": "spins opposed in all of the V–V pairs at 3.49 Å, none at 5.06 Å and all at 5.45 Å", "energy_meV_per_magnetic_atom": -1.2}, {"order": "spins opposed in none of the V–V pairs at 3.49 Å, all at 5.06 Å and none at 5.45 Å", "energy_meV_per_magnetic_atom": -1.1}, {"order": "parallel spins", "energy_meV_per_magnetic_atom": 0}]}, "ground_state": {"method": "r²SCAN+U", "program": "dft", "energy_above_hull_meV_per_atom": 18}, "notes_on_the_results": {"notes": ["By their coarse meshes of k-points, the list's energies can be several meV off.", "Another structure of this formula, one from the Materials Project in space group P2_1/c, lies 9 meV per atom below the crystal.", "Spins are opposed in all of the V–V pairs at 3.49 Å and in all at 5.06 Å. The spins form alternating (001) layers, 2.3 to 4.9 Å apart.", "This is the lowest state found from 17 collinear starts. The list's distances and energies, per V, are from rougher runs with fewer k-points, on the structure relaxed from parallel spins. With the full k-points, and relaxed only where that promised a gain, this state lies 1.7 meV per V below parallel spins. Relaxing this order promised next to no gain, so its structure is the one to which the parallel start relaxed. The list leaves out further states, from −1.1 up."]}}